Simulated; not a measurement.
{"formula": "C20H14F4O4", "space_group": "P-1", "property": "electric field gradients and quadrupole couplings", "method": {"name": "r²SCAN+rVV10", "program": "dft", "known_error": "In our tests on 74 crystals, 83 quadrupole couplings of various elements lay typically 10% from the measured ones, and within 25% four times in five, though small ones can be far off."}, "notes": ["The gradients are for atoms at rest. Vzz is the tensor's principal value of largest size. A coupling is the size of eQVzz/h, for the isotope's tabulated quadrupole moment Q (Stone, IAEA, INDC(NDS)-0833, 2021). A site's number counts its element's sites in the structure's order.", "Our tests had no ²H. Where water or a CH₃, NH₃ or NH₄ group turns, a measured coupling is an average, and can be far smaller.", "The remaining notes are on the crystal's structure and ground state.", "In a crystal of molecules, the gap in r²SCAN+rVV10 was typically 35 to 45% narrower than by G₀W₀ in our tests."], "caution": "Some of these results are doubtful; see the notes after them.", "structure": {"cell": {"a": 3.679, "b": 9.643, "c": 12.06, "alpha": 72.04, "beta": 80.74, "gamma": 80.54}, "sites": [["C", "2i", -0.0053, 0.481, 0.0629], ["C", "2i", 0.0346, 0.7575, 0.2448], ["C", "2i", 0.0564, 0.1948, 0.5389], ["C", "2i", 0.1323, 0.6727, 0.4508], ["C", "2i", 0.1517, 0.1101, 0.7402], ["C", "2i", 0.1586, 0.3557, 0.1326], ["C", "2i", 0.1734, 0.6535, 0.3401], ["C", "2i", 0.1988, 0.0848, 0.6311], ["C", "2i", 0.2878, 0.9984, 0.8468], ["C", "2i", 0.3716, 0.2338, 0.0928], ["H", "2i", 0.0778, 0.7375, 0.1598], ["H", "2i", 0.0558, 0.9613, 0.913], ["H", "2i", 0.1598, 0.4397, 0.8948], ["H", "2i", 0.1333, 0.3399, 0.2263], ["H", "2i", 0.2442, 0.5906, 0.5247], ["H", "2i", 0.3423, 0.9831, 0.6176], ["H", "2i", 0.4599, 0.0464, 0.8876], ["O", "2i", 0.4266, 0.2237, 0.9931], ["O", "2i", 0.4966, 0.8735, 0.816], ["F", "2i", 0.1013, 0.1719, 0.4323], ["F", "2i", 0.3594, 0.526, 0.325]], "relaxed_in": "r²SCAN+rVV10", "starting_structure": "a measured one from the Crystallography Open Database"}, "values": {"sites": {"C1": {"Vzz_1e21_V_per_m2": 4.06, "asymmetry": 0.29}, "C2": {"Vzz_1e21_V_per_m2": 1.73, "asymmetry": 0.23}, "C3": {"Vzz_1e21_V_per_m2": -4.35, "asymmetry": 0.83}, "C4": {"Vzz_1e21_V_per_m2": 1.43, "asymmetry": 0.09}, "C5": {"Vzz_1e21_V_per_m2": 2.63, "asymmetry": 0.41}, "C6": {"Vzz_1e21_V_per_m2": 2.63, "asymmetry": 0.74}, "C7": {"Vzz_1e21_V_per_m2": -4.38, "asymmetry": 0.87}, "C8": {"Vzz_1e21_V_per_m2": 1.87, "asymmetry": 0.31}, "C9": {"Vzz_1e21_V_per_m2": 4.53, "asymmetry": 0.17}, "C10": {"Vzz_1e21_V_per_m2": -3.45, "asymmetry": 0.81}, "H1": {"Vzz_1e21_V_per_m2": 2.85, "asymmetry": 0.09, "isotope": "2H", "quadrupole_coupling_size_MHz": 0.197, "highest_NQR_line_MHz": 0.152}, "H2": {"Vzz_1e21_V_per_m2": 2.63, "asymmetry": 0.08, "isotope": "2H", "quadrupole_coupling_size_MHz": 0.182, "highest_NQR_line_MHz": 0.14}, "H3": {"Vzz_1e21_V_per_m2": 2.77, "asymmetry": 0.03, "isotope": "2H", "quadrupole_coupling_size_MHz": 0.192, "highest_NQR_line_MHz": 0.145}, "H4": {"Vzz_1e21_V_per_m2": 2.82, "asymmetry": 0.07, "isotope": "2H", "quadrupole_coupling_size_MHz": 0.195, "highest_NQR_line_MHz": 0.15}, "H5": {"Vzz_1e21_V_per_m2": 2.9, "asymmetry": 0.08, "isotope": "2H", "quadrupole_coupling_size_MHz": 0.201, "highest_NQR_line_MHz": 0.154}, "H6": {"Vzz_1e21_V_per_m2": 2.89, "asymmetry": 0.08, "isotope": "2H", "quadrupole_coupling_size_MHz": 0.2, "highest_NQR_line_MHz": 0.154}, "H7": {"Vzz_1e21_V_per_m2": 2.61, "asymmetry": 0.09, "isotope": "2H", "quadrupole_coupling_size_MHz": 0.181, "highest_NQR_line_MHz": 0.14}, "O1": {"Vzz_1e21_V_per_m2": -14.9, "asymmetry": 0.05, "Vzz_axis": "at 90° to its shortest bond (to C)", "isotope": "17O", "quadrupole_coupling_size_MHz": 9.24, "highest_NQR_line_MHz": 2.77}, "O2": {"Vzz_1e21_V_per_m2": 15.2, "asymmetry": 0.35, "Vzz_axis": "at 35° to its shortest bond (to C)", "isotope": "17O", "quadrupole_coupling_size_MHz": 9.42, "highest_NQR_line_MHz": 2.76}, "F1": {"Vzz_1e21_V_per_m2": 27.3, "asymmetry": 0.18}, "F2": {"Vzz_1e21_V_per_m2": 27.3, "asymmetry": 0.17}}}, "ground_state": {"method": "r²SCAN+rVV10", "program": "dft", "energy_above_hull_meV_per_atom": 296, "magnetic_order": "none"}, "notes_on_the_results": {"notes": ["By Löwdin's projections, O1's p orbital along the axis of Vzz holds 1.82 electrons, and the two across it 1.48 each on average; O2's p orbital along the axis of Vzz holds 1.27 electrons, and the two across it 1.70 each on average. These counts move charge from anions to cations, so they compare only between sites with like neighbours, and to about 0.03 electron. In our tests such counts followed large changes of a gradient, but not always those of about 10%.", "Where the asymmetry is near 1, Vzz's sign and axis say little.", "The remaining notes are on the crystal's structure and ground state.", "Its volume ends 6% smaller than in the measured structure from which it began. The calculation leaves out thermal and zero-point expansion."]}, "run_times": {"this_property": ["r²SCAN+rVV10 single point with electric field gradients (42 atoms, 120 k-points): 21 s on 16 vCPUs (Intel Xeon).", "r²SCAN+rVV10 single point (42 atoms, 120 k-points): 37 s on 16 vCPUs (Intel Xeon).", "Together these used 15 vCPU-minutes."]}}